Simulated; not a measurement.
{"formula": "Fe2Ge", "space_group": "P-3m1", "property": "magnetic ground state among collinear orders", "method": {"name": "r²SCAN", "program": "dft", "known_error": "On metals of V to Ni other than oxides and halides in our tests, it told rightly whether a magnet has a net moment or is an antiferromagnet in 82 of 96, made strong magnets' net moments 14% too large on average, and gave moments to 13 of 22 that have no magnetic order. Its competing phases and elements may have used any of our builds. Put on one zero, their energies agreed within 0.13 meV per atom in nine of ten, but about one magnetic run in fifty ended in another state."}, "notes": ["The moments are spins alone, and a site's is that within a sphere whose radius is about 0.4 of its atom's shortest bond.", "A label such as Fe1 counts that element's sites, in the structure's order.", "Moments that are too large can reverse the polarisation's sign, as they do in iron.", "r²SCAN puts the magnetic metals Cr, Fe and Co too low in energy beside many of their compounds, so one that has been made can seem unstable, most of all where that element is among its competing phases.", "In our tests r²SCAN made most magnetic metals' net moments too large, a few by over half. A weak moment can be several times too large, and even a large one may not be real."], "caution": "Some of these results are doubtful; see the notes after them.", "structure": {"cell": {"a": 4.109, "c": 5.051}, "sites": [["Fe", "1a", 0, 0, 0], ["Fe", "1b", 0, 0, 0.5], ["Fe", "2d", "1/3", "2/3", 0.2033], ["Ge", "2d", "1/3", "2/3", 0.7131]], "relaxed_in": "r²SCAN", "starting_structure": "a calculated one from the Alexandria database"}, "values": {"magnetic_order": "ferromagnetic", "kind_of_order_is_decided_in_this_method": true, "net_moment_μB_per_formula_unit": 4.63, "magnetisation_T": 1.46, "site_moments_μB": {"Fe1": 2.86, "Fe2": 2.51, "Fe3": 2.21, "Ge": -0.1}, "spin_polarisation_at_fermi_level_percent": -44, "list_of_orders": [{"order": "parallel spins", "energy_meV_per_magnetic_atom": 0}, {"order": "spins opposed in half of the Fe1–Fe2 pairs at 2.53 Å, none of the Fe1–Fe3 pairs at 2.58 Å and none of the Fe3–Fe3 pairs at 3.14 Å", "energy_meV_per_magnetic_atom": 44}, {"order": "spins opposed in none of the Fe1–Fe2 pairs at 2.53 Å, 1/3 of the Fe1–Fe3 pairs at 2.58 Å and 1/3 of the Fe3–Fe3 pairs at 3.14 Å", "energy_meV_per_magnetic_atom": 65}, {"order": "spins opposed in all of the Fe1–Fe2 pairs at 2.53 Å, none of the Fe1–Fe3 pairs at 2.58 Å and none of the Fe3–Fe3 pairs at 3.14 Å", "energy_meV_per_magnetic_atom": 103}]}, "ground_state": {"method": "r²SCAN", "program": "dft", "energy_above_hull_meV_per_atom": 107}, "notes_on_the_results": {"notes": ["By their coarse meshes of k-points, the list's energies can be several meV off.", "The polarisation is averaged over about 0.1 eV, and is negative since it favours the minority spin.", "Another structure of this formula, one built by analogy with a form of Ni₂Ge, in space group Pnma, lies 25 meV per atom below the crystal.", "This is the lowest state found from 19 collinear starts. The list's distances and energies, per Fe, are from rougher runs with fewer k-points, on the structure relaxed from parallel spins. With the two compared states relaxed and with the full k-points, the best other state lies 29 meV per Fe higher. The list leaves out further states, from +73 up.", "The best other state, which lay at +44 meV per Fe in the rougher runs, has relaxed into a structure that differs from the ground state's by a strain of up to 0.5% and shifts of up to 0.11 Å. A start with parallel spins that is relaxed from there reaches no clearly lower form."]}}